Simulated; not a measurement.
{"formula": "Ni2Ru", "space_group": "C2/m", "property": "magnetic moments under pressure", "method": {"name": "r²SCAN, from cells of slightly less and more volume with the shape and atoms relaxed, at 0 K", "program": "dft", "known_error": "In our tests of r²SCAN on three strongly magnetic metals, the net moment's fall with pressure was within 12% of the measured one in two of them, but three times too small in YFe₂, and in 29 crystals whose d ln m/d ln V was 1 or more, another meta-GGA found no magnetic order in half, and typically differed by a factor of two in the rest."}, "notes": ["The remaining notes are on the crystal's structure and ground state.", "r²SCAN can give a metal moments that are too large, or that the real one lacks, and can choose the wrong order."], "structure": {"cell": {"a": 8.08, "b": 3.583, "c": 5.081, "beta": 108.68}, "sites": [["Ni", "4i", 0.0011, 0, 0.2599], ["Ni", "4i", 0.3321, 0, 0.4244], ["Ru", "4i", 0.3344, 0, 0.9239]], "relaxed_in": "r²SCAN", "starting_structure": "a calculated one from the Alexandria database"}, "values": {"log_moment_slope_with_log_volume": 3.79, "hydrostatic_bulk_modulus_GPa": 243}, "ground_state": {"method": "r²SCAN", "program": "dft", "energy_above_hull_meV_per_atom": 107, "magnetic_order": "ferromagnetic"}, "notes_on_the_results": {"notes": ["With 2% less and more volume (steps of 0.02 in ln V), and the shape and atoms relaxed, in the same magnetic order, the pressure changes by +5.08 and −4.62 GPa, which is a bulk modulus of 243 GPa. Each 1% of volume changes a by 0.26%, b by 0.37% and c by 0.33%, and the angles too.", "The integral of the spin density's size, which is 0.51 μB per atom, changes by −7.90% when squeezed and by +7.25% when stretched, so d ln m/d ln V is 3.79. The net moment changes by −0.096 and +0.088 μB per formula unit."]}, "run_times": {"this_property": ["r²SCAN relaxation in a fixed cell, 9 runs (6 atoms, 1,200 k-points, spin-polarised): from 32 s (3 steps) to 54 s (4 steps) on 16 vCPUs (Intel Xeon), summing to 6.2 min."]}}